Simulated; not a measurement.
{"formula": "ZrBr2Cl6", "space_group": "C2/c", "property": "effective masses", "method": {"name": "r²SCAN+rVV10 without spin–orbit coupling or phonons, as the bare bands' conductivity masses, averaged over each edge's carriers at 300 K", "program": "The DFT code and BoltzTraP2 26.3.1"}, "notes": ["A carrier's mass is the harmonic mean over directions.", "The distance to the next band is the least at one k-point, among the states within 0.1 eV of the edge.", "Coordinates of k are in the reciprocal axes of the conventional cell.", "The remaining notes are on the crystal's structure and ground state.", "The gap of a halide in r²SCAN+rVV10 is typically 25 to 35% too narrow, by our tests."], "caution": "Some of these results are doubtful; see the notes after them.", "structure": {"cell": {"a": 14.327, "b": 11.946, "c": 6.844, "beta": 115.12}, "sites": [["Zr", "4e", 0, 0.0922, 0.25], ["Br", "8f", 0.1338, 0.4996, 0.5007], ["Cl", "8f", 0.0989, 0.0716, 0.6572], ["Cl", "8f", 0.1239, 0.2181, 0.2496], ["Cl", "8f", 0.1338, 0.3611, 0.7555]], "relaxed_in": "r²SCAN+rVV10", "starting_structure": "a calculated one from the Alexandria database"}, "values": {"electron_mass_mₑ": 5.9, "electron_masses_by_direction_mₑ": {"at 3° from c": 2.8, "along b": 13, "at 3° from the normal to the bc plane": 14}, "electron_density_of_states_mass_mₑ": 7.5, "effective_density_of_conduction_states_at_300_K_per_cm3": 5.1e+20, "conduction_bottom_at": "near k = (0.56, 0, −0.51)", "distance_to_the_next_conduction_band_eV": 0.0, "hole_mass_mₑ": 4.7, "hole_masses_by_direction_mₑ": {"along c": 2.0, "normal to the bc plane": 9.8, "along b": 34}, "hole_density_of_states_mass_mₑ": 4.7, "effective_density_of_valence_states_at_300_K_per_cm3": 2.5e+20, "valence_top_at": "Γ", "distance_to_the_next_valence_band_eV": 0.26}, "ground_state": {"method": "r²SCAN+rVV10", "program": "dft", "energy_above_hull_meV_per_atom": 38, "magnetic_order": "none"}, "notes_on_the_results": {"on_the_method": {"known_error": "We have no test on bands as narrow as its electrons' and holes', whose masses depend strongly on the functional, and whose real carriers often hop as small polarons."}}, "run_times": {"this_property": ["r²SCAN+rVV10 single point with band energies, 5 runs (18 atoms, 24 k-points): from 10 s (bands at 34 k-points) to 38 s (bands at 225 k-points) on 16 vCPUs, summing to 2.0 min.", "r²SCAN+rVV10 single point with band energies (18 atoms, 24 k-points, bands at 1 k-point): 19 s on 4 vCPUs (Intel Xeon).", "BoltzTraP2, band interpolation and Boltzmann transport (18 atoms, 12 bands, 252 irreducible k-points): 4 s on 4 vCPUs (AMD EPYC).", "Together these used 33 vCPU-minutes."]}}